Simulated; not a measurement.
{"formula": "Mg3HgSe4", "space_group": "P-43m", "property": "point defect", "of": {"defect": "Se vacancy"}, "method": {"name": "HSE06 supercell at one k-point, with the atoms held where r²SCAN+rVV10 left them after a search in PBEsol, and corrected for its size", "program": "VASP 6.6.1, with our DFT code for the band gap and the permittivities, and pydefect 0.10.1 for the correction", "known_error": "Seven anion vacancies' levels were 0.5 eV from measured ones on average."}, "notes": ["Charges from +2 to 0 were calculated, in a supercell of 48 atoms whose images lie 10.4 Å apart. There, at one mean-value k-point, away from Γ, VASP relaxed eight defect structures with PBEsol, and then, with r²SCAN+rVV10, the best at each charge that the defect held. A relaxation stops, often at its first step in the second functional, once it is predicted to gain under 4 meV more in the first or 8 meV in the second, and that gain is counted. One that runs out of steps may have up to 50 meV left. The size correction (after Kumagai and Oba) uses a static permittivity of 9.2.", "Only the nearest neighbours are listed, so longer bonds may be left out.", "The remaining notes are on the crystal's structure and ground state.", "The gap in r²SCAN+rVV10 is typically 20 to 30% too narrow, by our tests.", "With spin–orbit coupling a gap in r²SCAN+rVV10 is usually too narrow, so it needn't be nearer the real one than the gap without."], "caution": "Some of these results are doubtful; see the notes after them.", "values": {"host_band_gap_eV": 2.33, "stable_charges": [2, 0], "further_charges_may_be_stable": true, "transition_levels": [{"charges": "+2/0", "above_valence_band_eV": 1.37, "below_conduction_band_eV": 0.96}]}, "structure": {"cell": {"a": 5.979}, "sites": [["Mg", "3c", 0, 0.5, 0.5], ["Hg", "1a", 0, 0, 0], ["Se", "4e", 0.2575, 0.2575, 0.2575]], "relaxed_in": "r²SCAN+rVV10", "starting_structure": "a calculated one, made by putting other elements into a structure from the Materials Project or the Crystallography Open Database and relaxing it with the learned potential PET-OMat"}, "ground_state": {"method": "r²SCAN+rVV10", "program": "our DFT code", "energy_above_hull_meV_per_atom": 31, "magnetic_order": "none"}, "notes_on_the_results": {"notes": ["VASP then ran HSE06 on four of the defect's structures and on the perfect cell, with the atoms held. Those are the states that were stable in r²SCAN or might become so, and the hybrid hasn't tested any other charge. The valence-band top is the perfect cell's highest level, moved by r²SCAN's step from its k-point to the true top, and the gap of 2.3 eV is HSE06's by our DFT code. These values leave out spin–orbit coupling, which narrows the ground state's gap by 0.12 eV.", "As the Fermi level rises through the gap, the defect's charge goes from +2 to 0. (+2/0) lies 1.37 eV above the valence-band top and 0.96 eV below the conduction-band bottom. It takes more than one electron at once (negative U), and there the charge +1 lies 0.55 eV higher. No negative state was found to be stable in the gap.", "Counting from the valence-band top, the study from r²SCAN+rVV10's energies, in the same gap, has (+2/0) at 1.13 eV.", "At a charge of +2, its 3 nearest Mg (at first 2.56 Å away) move about 0.65 Å outwards, and its nearest Hg (at first 2.67 Å away) moves about 0.6 Å outwards. At a charge of 0, one Hg atom nearby moves 1.3 Å towards the site, and then has 3 Se at 3.07 Å and 3 Mg at 3.19 to 3.21 Å.", "No run was made at a negative charge, since the search stops where PBEsol shows no level of the defect's own for more electrons, so such a state isn't ruled out.", "Another form of this crystal is 1 meV per atom lower, so this one may be unstable to a distortion that this supercell can't hold."]}, "run_times": {"this_property": ["Our DFT code, r²SCAN single point, 2 runs (8 atoms): 7 s (54 k-points) and 8 s (256 k-points) on 4 vCPUs.", "Our DFT code, r²SCAN single point with band energies, 2 runs (8 atoms, 54 k-points): 6 s (bands at 2 k-points) and 9 s (bands at 19 k-points) on 4 vCPUs.", "Our DFT code, HSE06 single point (8 atoms, 54 k-points): 16 s on 16 vCPUs (AMD EPYC).", "Our DFT code, r²SCAN single point with band energies (8 atoms, 5×5×5 k-mesh, bands at 4 k-points): 8 s on 4 vCPUs (Intel Xeon 6975P-C).", "Our DFT code, r²SCAN DFPT Γ-point phonons, permittivity and Born charges with their ground state (8 atoms, 5×5×5 k-mesh, further k-points of its own for the field's response): 93 s on 4 vCPUs (Intel Xeon 6975P-C).", "pydefect, finite-size charge corrections, 13 runs: 2 to 5 s each on 4 vCPUs, summing to 32 s.", "Its runs, timed or not, include those on the perfect crystal, and the semilocal search for the defect's structures."]}}